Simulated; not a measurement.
{"formula": "Mg4Au5In", "space_group": "P4/mmm", "property": "plasma frequency and Fermi velocity", "method": {"name": "r²SCAN", "program": "The DFT code and BoltzTraP2 26.3.1", "known_error": "In our tests on 28 metals, its plasma frequencies missed the measured ones by 13% in the median and were mostly too high, most of all in the magnets Fe and FeSn, at 1.7 and 2.6 times the measured."}, "notes": ["BoltzTraP2 interpolated the bands from 1890 irreducible k-points. The sums over the Fermi surface are at 300 K, without spin–orbit coupling. The plasma frequency is Drude's, unscreened. All electrons are taken to have one mean free path λ, which isn't calculated. Correlations that make electrons heavier are left out."], "structure": {"cell": {"a": 3.307, "c": 16.486}, "sites": [["Mg", "2g", 0, 0, 0.0979], ["Mg", "2g", 0, 0, 0.2927], ["Au", "1c", 0.5, 0.5, 0], ["Au", "2h", 0.5, 0.5, 0.1957], ["Au", "2h", 0.5, 0.5, 0.3861], ["In", "1b", 0, 0, 0.5]], "relaxed_in": "r²SCAN", "starting_structure": "a calculated one from the Alexandria database"}, "values": {"plasma_frequency_eV": 7.41, "rms_fermi_velocity_1e5_m_per_s": 11.6, "resistivity_times_mean_free_path_1e-16_ohm_m2": 10.9, "lowest_plasma_frequency_eV": 6.79, "highest_plasma_frequency_eV": 7.69, "resistivity_times_mean_free_path_along_best_axis_1e-16_ohm_m2": 10.2, "resistivity_times_mean_free_path_along_worst_axis_1e-16_ohm_m2": 12.8}, "ground_state": {"method": "r²SCAN", "program": "dft", "energy_above_hull_meV_per_atom": 23, "magnetic_order": "none"}, "notes_on_the_results": {"notes": ["The plasma frequency is 7.69 eV in the ab plane and 6.79 along c, with a root mean square of 7.41. On their own k-mesh, these sums have 0.28 states per eV and atom at the Fermi level.", "The resistivity times λ is 10.2 × 10⁻¹⁶ Ω m² in the ab plane and 12.8 along c, with a harmonic mean of 10.9."]}, "run_times": {"this_property": ["r²SCAN single point with band energies (10 atoms, 288 k-points, bands at 56 k-points): 13 s on 4 vCPUs (AMD EPYC).", "r²SCAN single point with band energies, 9 runs (10 atoms, 288 k-points): from 12 s (bands at 304 k-points) to 21 s (bands at 945 k-points) on 16 vCPUs (AMD EPYC), summing to 2.5 min.", "BoltzTraP2, band interpolation and Boltzmann transport, 5 runs (10 atoms, 6 bands): from 17 s (56 irreducible k-points) to 50 s (1,890 irreducible k-points) on 4 vCPUs (AMD EPYC), summing to 2.1 min.", "Together these used 50 vCPU-minutes."]}}